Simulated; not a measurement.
{"formula": "CaZn2Si2O7·H2O", "space_group": "Aea2", "property": "quasiparticle band gap", "method": {"name": "G₀W₀ from r²SCAN with the DFT code's correction for the incomplete basis and the self-energy's off-diagonal terms, without phonons or spin–orbit coupling, but for the values that name the coupling", "program": "The DFT code, with the basis correction and the off-diagonal terms from", "known_error": "In our tests on 8 compounds of Zn, G₀W₀ from r²SCAN with the basis correction and the self-energy's diagonal alone missed 4 measured band gaps by 0.3 eV on average (by 11% in the median) and by 0.6 at worst, and was too wide in 3 and too narrow in 1. It lay from 0.13 eV below to 1.20 eV above the 4 measured optical gaps, which excitons can lower, and differed from them by 18% in the median. Spin–orbit coupling was included in those tests. This record also has the off-diagonal terms, which usually narrow the gaps of Zn's oxides. With them and with spin–orbit coupling, in 3 compounds of Zn, G₀W₀ from r²SCAN missed 3 measured band gaps by 0.2 eV on average (by 9% in the median) and by 0.3 at worst, and was too wide in 2 and too narrow in 1."}, "notes": ["For the gap with spin–orbit coupling, each band edge is moved as the coupling moves it in r²SCAN.", "Excitons absorb light below this gap: by some tens of meV in a covalent semiconductor, by up to several tenths of an eV in an oxide, and by 1 to 4 eV where molecular ions or separate groups, such as NO₂⁻ or VO₄³⁻, hold them.", "Coordinates of k are in the reciprocal axes of the conventional cell."], "caution": "Some of these results are doubtful; see the notes after them.", "structure": {"cell": {"a": 12.492, "b": 6.292, "c": 8.537}, "sites": [["Ca", "4a", 0, 0, 0], ["Zn", "8b", 0.2472, 0.2421, 0.3824], ["H", "8b", 0.0469, 0.421, 0.8392], ["Si", "8b", 0.1183, 0.0038, 0.6227], ["O", "4a", 0, 0, 0.2684], ["O", "4a", 0, 0, 0.7133], ["O", "8b", 0.122, 0.3014, 0.0042], ["O", "8b", 0.128, 0.2243, 0.5272], ["O", "8b", 0.2069, 0.4936, 0.2628]], "relaxed_in": "r²SCAN", "starting_structure": "a measured one from the Crystallography Open Database"}, "values": {"band_gap_eV": 6.9, "gap_type": "direct, or nearly so", "valence_top_at": "Γ", "conduction_bottom_at": "Γ", "least_direct_gap_eV": 6.9, "numerical_error_eV": 0.25, "quasiparticle_weight_at_valence_top": 0.8, "quasiparticle_weight_at_conduction_bottom": 0.86, "gap_between_the_same_states_in_r²SCAN_eV": 4.28, "gap_between_the_same_states_with_bare_exchange_eV": 14.4, "band_gap_with_spin_orbit_eV": 6.9, "least_direct_gap_with_spin_orbit_eV": 6.9}, "ground_state": {"method": "r²SCAN", "program": "dft", "energy_above_hull_meV_per_atom": 2, "band_gap_eV": 4.28, "magnetic_order": "none"}, "notes_on_the_results": {"notes": ["Other k-points, in another valley or along a flat band, lie so near an edge in energy that whether the gap is direct is too close to tell. Taken at face value, the valence band is 0.02 eV lower at the zone-boundary point k = (0, 0, 1) than at Γ.", "On 18 k-points, with the screening and the empty bands cut off at 100 eV, G₀W₀'s gap is an unconverged 6.38 eV between the two states that form the edges with the basis correction, but before the bands mix. Extrapolating the mesh, from 12 and 18 points, changes that by 0.00 eV. The DFT code's own correction for the incomplete basis, taken from two further runs on that finer mesh, one without it and one with it and with the program's own choice of bands and screening cutoff, changes it by +0.58 eV. The self-energy's off-diagonal terms, which let the bands mix, are from one more run on that mesh, and change the gap by −0.06 eV. The numerical error is about ±0.25 eV, mostly from the basis. The basis's share of that error isn't measured for this crystal, but is taken as 40% of the correction, and at least 0.25 eV. That of the mixing isn't estimated, and is left out.", "Where r²SCAN mixes Zn's filled 3d levels into the valence top, the off-diagonal terms can undo part of that and raise the top, though no second code has checked by how much.", "The weights Z, the gaps between the same states and any remark on the bands' order are for the states before they mix.", "The compact d levels of Zn converge very slowly with the basis in GW, so where they form a band edge, the gap rests on the DFT code's correction for that basis, and may be off by a few tenths of an eV. Its accuracy isn't established for Zn, where the error may be larger.", "Spin–orbit coupling changes r²SCAN's gap by under 0.02 eV.", "The quasiparticle equation is linearised, but for the off-diagonal terms' effect, which is the difference between its roots with and without them. The weights Z are from the runs without the basis correction.", "The DFT code gives the quasiparticle levels and their correction for the basis, and our own scripts extrapolate them in k-points and interpolate them onto a denser mesh of k-points."]}, "run_times": {"this_property": ["G₀W₀@r²SCAN quasiparticle energies with their ground state, 2 runs (30 atoms, 854 bands, 100 eV screening cutoff): 29 s (12 k-points) and 2.2 min (18 k-points) on 16 vCPUs (Intel Xeon).", "r²SCAN single point with band energies (30 atoms, 30 k-points, bands at 8 k-points): 30 s on 4 vCPUs (Intel Xeon).", "G₀W₀@r²SCAN quasiparticle energies without the basis correction, with their ground state (30 atoms, 18 k-points, 854 bands, 100 eV screening cutoff): 3.2 min on 4 vCPUs (Intel Xeon).", "G₀W₀@r²SCAN quasiparticle energies with the basis correction, with their ground state (30 atoms, 18 k-points, 528 bands, 100 eV screening cutoff): 3.9 min on 4 vCPUs (Intel Xeon).", "G₀W₀@r²SCAN quasiparticle energies with the basis correction and off-diagonal terms, with their ground state (30 atoms, 18 k-points, 528 bands, 100 eV screening cutoff): 4.4 min on 4 vCPUs (Intel Xeon).", "r²SCAN+SOC single point with band energies (30 atoms, 30 k-points, with a search for the band edges over many further k-points): 53 s on 16 vCPUs (Intel Xeon).", "Together these used 1.8 vCPU-hours."]}}